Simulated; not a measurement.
{"formula": "RbFeF4", "space_group": "Pmmn", "property": "refractive index and optical absorption", "method": {"name": "r²SCAN+U by independent particles, moved to HSE06's gap, without excitons, local fields, phonons or spin–orbit coupling", "program": "dft", "known_error": "We have no test on magnets, and in our tests on 54 other crystals with direct gaps over 1.2 eV, it missed the refractive index measured below the gap by 3% on average."}, "notes": ["In a magnet one shift for all transitions is crude, and those within an ion's own shell, which colour many such crystals, are missing.", "The onsets share the error of HSE06's gap. In our tests on 44 magnetic insulators of 3d metals, HSE06 missed the measured gap, mostly an edge of absorption, by 0.7 eV on average, and was usually too wide.", "The remaining notes are on the crystal's structure and ground state.", "In our tests on five chlorides and bromides, the gap in r²SCAN with a U was up to 1.5 eV too narrow. We have tested no fluoride, whose gap may be several eV too narrow.", "r²SCAN+U can choose the wrong magnetic order, or give one to a crystal that really has none."], "structure": {"origin_choice": 2, "cell": {"a": 7.593, "b": 7.616, "c": 6.34}, "sites": [["Rb", "2a", 0.25, 0.25, 0.4564], ["Rb", "2b", 0.25, 0.75, 0.4861], ["Fe", "4c", 0, 0, 0], ["F", "4e", 0.25, 0.5524, 0.0549], ["F", "4f", 0.0475, 0.25, 0.0506], ["F", "8g", 0.0395, 0.0252, 0.7087]], "relaxed_in": "r²SCAN+U (U = 2.5 eV on Fe)", "starting_structure": "a calculated one from the Materials Project"}, "values": {"refractive_index_at_long_wavelengths": 1.52, "electronic_permittivity": 2.32, "refractive_index_at_589_nm": 1.54, "refractive_index_at_589_nm_by_polarisation": {"along a": 1.53, "along b": 1.53, "along c": 1.57}, "birefringence_at_long_wavelengths": 0.038, "birefringence_at_589_nm": 0.041, "abbe_number": 43, "onset_of_direct_absorption_at_1_per_μm_eV": 4.87, "onset_above_band_gap_eV": 0.0, "onset_of_direct_absorption_at_10_per_μm_eV": 5.76, "direct_absorption_at_589_nm_per_μm": 0, "efficiency_of_an_ideal_solar_cell_0.5_μm_thick_by_direct_absorption_percent": 0.0}, "ground_state": {"method": "r²SCAN+U", "program": "dft", "energy_above_hull_meV_per_atom": 0, "magnetic_order": "antiferromagnetic"}, "notes_on_the_results": {"notes": ["Every transition is moved up by 1.31 eV, which makes the least direct gap 4.87 eV, as in HSE06. That is also its band gap.", "The transition across r²SCAN+U's least direct gap is weak: its Kane energy 2|p|²/m is 0.04 eV, as a mean over polarisations (0.05 along a, 0.08 along b and 0.00 along c). Several states lie at each end, and the Kane energy is summed over those at one end. The first transition at that point whose mean Kane energy is 1 eV or more lies 0.88 eV higher.", "Some polarisation reaches 1 per μm at 4.87 eV, and at 5.10 eV all of them do, a spread of 0.22 eV. By axis, it is first reached at 4.87 eV along a, 4.87 eV along b and 5.07 eV along c. In between, the strongest absorption falls back to 0.92 per μm, at 5.06 eV.", "Up to 12 eV, the mean ε₂, smoothed by 0.1 eV, has peaks of 2.2 at 6.4 eV, 1.8 at 8.0 eV, 0.67 at 9.1 eV and 0.83 at 10.5 eV.", "The remaining notes are on the crystal's structure and ground state.", "The crystal's relaxation began in space group P2_12_12 with 24 atoms in the primitive cell, and ended within 0.03 Å of the higher symmetry of space group Pmmn."]}, "run_times": {"this_property": ["HSE06 single point with band energies (48 atoms, 8 k-points, bands at 4 k-points, spin-polarised): 55 s on 32 vCPUs (AMD EPYC).", "r²SCAN+U single point with independent-particle optics (48 atoms, 75 k-points, 404 bands, k·p interpolation between the k-points, spin-polarised): 4.3 min on 16 vCPUs (AMD EPYC).", "r²SCAN+U single point with independent-particle optics (48 atoms, 75 k-points, 1 k-point for the optics, 125 empty bands, spin-polarised): 81 s on 16 vCPUs (AMD EPYC).", "Together these used 2.0 vCPU-hours."]}}